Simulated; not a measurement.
{"formula": "Fe2Zn11", "space_group": "I-43m", "property": "electric field gradients and quadrupole couplings", "method": {"name": "r²SCAN", "program": "dft", "known_error": "In our tests on 74 crystals, none a known magnet or with a U, 83 quadrupole couplings lay typically 10% from the measured ones, but small ones can be far off, and in four salts with nearly degenerate d orbitals Fe's Mössbauer splittings were mostly 1.6 to 3 times too large."}, "notes": ["The gradients are for atoms at rest. Vzz is the tensor's principal value of largest size. A coupling is the size of eQVzz/h, for the isotope's tabulated quadrupole moment Q (Stone, IAEA, INDC(NDS)-0833, 2021). A site's number counts its element's sites in the structure's order.", "The gradients are those of the magnetic state, whose order, uneven filling of the orbitals or slight distortion can give a site a gradient or an asymmetry that the structure's symmetry forbids. Where it makes a site's atoms differ, the largest is given. An NQR line leaves out the hyperfine field of that order, which would split it.", "The remaining notes are on the crystal's structure and ground state.", "r²SCAN puts the magnetic metals Cr, Fe and Co too low in energy beside many of their compounds, so one that has been made can seem unstable, most of all where that element is among its competing phases.", "r²SCAN can give a metal moments that are too large, or that the real one lacks, and can choose the wrong order."], "caution": "Some of these results are doubtful; see the notes after them.", "structure": {"cell": {"a": 8.911}, "sites": [["Fe", "8c", 0.1727, 0.1727, 0.1727], ["Zn", "8c", 0.3927, 0.3927, 0.3927], ["Zn", "12e", 0.3546, 0, 0], ["Zn", "24g", 0.1909, 0.1909, 0.456]], "relaxed_in": "r²SCAN", "starting_structure": "a guess, made by putting other elements into another crystal's structure, and relaxing or resizing it with learned potentials"}, "values": {"sites": {"Fe": {"Vzz_1e21_V_per_m2": 2.77, "asymmetry": 0.0}, "Zn1": {"Vzz_1e21_V_per_m2": 3.93, "asymmetry": 0.0, "Vzz_axis": "along ⟨111⟩", "isotope": "67Zn", "quadrupole_coupling_size_MHz": 11.6, "highest_NQR_line_MHz": 3.48}, "Zn2": {"Vzz_1e21_V_per_m2": 5.37, "asymmetry": 0.25, "Vzz_axis": "along ⟨110⟩", "isotope": "67Zn", "quadrupole_coupling_size_MHz": 15.8, "highest_NQR_line_MHz": 4.69}, "Zn3": {"Vzz_1e21_V_per_m2": -7.12, "asymmetry": 0.11, "Vzz_axis": "at 23° to its shortest bond (to Fe)", "isotope": "67Zn", "quadrupole_coupling_size_MHz": 21.0, "highest_NQR_line_MHz": 6.28}}}, "ground_state": {"method": "r²SCAN", "program": "dft", "energy_above_hull_meV_per_atom": 13, "magnetic_order": "ferromagnetic", "kind_of_order_is_decided_in_this_method": false}, "notes_on_the_results": {"notes": ["At Fe, a coarser mesh of k-points may change the gradient by up to a quarter, or by 0.04 × 10²¹ V/m² where it is small.", "The remaining notes are on the crystal's structure and ground state.", "The magnetic order is undecided, since the lowest states are too close to rank with confidence."]}, "run_times": {"this_property": ["r²SCAN single point with electric field gradients, 2 runs (26 atoms, spin-polarised): 39 s (6×6×6 k-mesh) and 80 s (7×7×7 k-mesh) on 16 vCPUs (AMD EPYC)."]}}